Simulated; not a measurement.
{"formula": "Ag2InAlSe4", "space_group": "I-4", "property": "band gap under pressure", "method": {"name": "r²SCAN+rVV10, from cells of slightly less and more volume with the shape and atoms relaxed, at 0 K", "program": "dft", "known_error": "In our tests of r²SCAN on nine mostly stiff crystals without moments, the gap's dE/d ln V was on average 1.0 eV from the measured one and its dE/dP 7 meV per GPa, though a soft crystal's error per GPa can be many times that."}, "notes": ["The remaining notes are on the crystal's structure and ground state.", "r²SCAN+rVV10 puts Cu's and Ag's filled d levels too high, so such a compound's gap is typically 0.6 to 1.1 eV too narrow, and can close."], "values": {"gap_slope_with_pressure_meV_per_GPa": 39.2, "gap_slope_with_log_volume_eV": -2.26, "least_direct_gap_slope_with_log_volume_eV": -2.26, "hydrostatic_bulk_modulus_GPa": 57.6}, "structure": {"cell": {"a": 6.049, "c": 11.323}, "sites": [["Ag", "2a", 0, 0, 0], ["Ag", "2c", 0, 0.5, 0.25], ["In", "2b", 0, 0, 0.5], ["Al", "2d", 0, 0.5, 0.75], ["Se", "8g", 0.2292, 0.2652, 0.632]], "relaxed_in": "r²SCAN+rVV10", "starting_structure": "a calculated one from the Materials Project"}, "ground_state": {"method": "r²SCAN+rVV10", "program": "dft", "energy_above_hull_meV_per_atom": 1, "band_gap_eV": 1.03, "magnetic_order": "none"}, "notes_on_the_results": {"notes": ["With 2% less and more volume (steps of 0.02 in ln V), and the shape and atoms relaxed, the pressure changes by +1.21 and −1.10 GPa, which is a bulk modulus of 57.6 GPa. Each 1% of volume changes a by 0.28% and c by 0.44%.", "The r²SCAN+rVV10 gap changes by +47 meV when squeezed and by −44 meV when stretched, so dE/d ln V is −2.26 eV and dE/dP is 39.2 meV per GPa.", "The gap stays direct, so the least direct gap has nearly the same slope."]}, "run_times": {"this_property": ["r²SCAN+rVV10 relaxation in a fixed cell, 7 runs (8 atoms, 200 k-points): from 11 s (1 step) to 33 s (3 steps) on 16 vCPUs, summing to 2.0 min.", "r²SCAN+rVV10 single point with band energies, 3 runs (8 atoms, bands at 44 k-points): from 19 s to 26 s (both of those: 4×4×4 k-mesh) on 4 vCPUs (AMD EPYC), summing to 66 s.", "Together these used 37 vCPU-minutes."]}}